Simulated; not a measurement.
{"formula": "La2TiO5", "space_group": "Pnma", "property": "point defect", "of": {"defect": "La on Ti's site"}, "method": {"name": "HSE06 supercell at one k-point, with the atoms held where r²SCAN left them after a search in PBEsol, and corrected for its size", "program": "VASP 6.6.1, with our DFT code for the band gap and the permittivities, and pydefect 0.10.1 for the correction", "known_error": "This sort of defect wasn't checked systematically, but donors' levels deeper than 0.1 eV were 0.3 eV from measured ones on average, and anion vacancies' 0.5 eV; it binds localised holes less deeply than our study in r²SCAN, by up to 2 eV in the widest gaps."}, "notes": ["Charges from +3 to −1 were calculated, in a supercell of 96 atoms whose images lie 11.0 Å apart. There, at one mean-value k-point, away from Γ, VASP relaxed 15 defect structures with PBEsol, and then, with r²SCAN, the best at each charge that the defect held. A relaxation stops, often at its first step in the second functional, once it is predicted to gain under 4 meV more in the first or 8 meV in the second, and that gain is counted. One that runs out of steps may have up to 50 meV left. The size correction (after Kumagai and Oba) uses a static permittivity of 15 to 72 by axis.", "VASP then ran HSE06 on five of the defect's structures and on the perfect cell, with the atoms held. Those are the states that were stable in r²SCAN or might become so, with any other spin that lay lowest in PBEsol but that neither of the two could hold, and the hybrid hasn't tested any other charge. The valence-band top is the perfect cell's highest level, moved by r²SCAN's step from its k-point to the true top, and the gap of 5.1 eV is HSE06's by our DFT code.", "Where La has a partly filled d or f shell, its levels are less sure, since its structures and spins come from semilocal functionals, and a hybrid too can misplace such a shell.", "Only the nearest neighbours are listed, so longer bonds may be left out.", "In such a compound of Ti, HSE06's gap may be too wide as well as too narrow, and the levels' depths err with it.", "The remaining notes are on the crystal's structure and ground state.", "In a wide-gap oxide of Ti, V, Nb, Ta, Mo or W, the gap in r²SCAN is typically 0 to 15% below the measured edge of absorption, by our tests."], "caution": "Some of these results are doubtful; see the notes after them.", "values": {"host_band_gap_eV": 5.12, "stable_charges": null, "transition_levels": [{"charges": "+2/0", "above_valence_band_eV": null, "below_conduction_band_eV": null}, {"charges": "0/-1", "above_valence_band_eV": null, "below_conduction_band_eV": null}]}, "structure": {"cell": {"a": 11.038, "b": 3.929, "c": 11.431}, "sites": [["La", "4c", 0.096, 0.25, 0.2157], ["La", "4c", 0.1364, 0.25, 0.5608], ["Ti", "4c", 0.1935, 0.25, 0.8722], ["O", "4c", 0.0385, 0.25, 0.8299], ["O", "4c", 0.2264, 0.25, 0.0337], ["O", "4c", 0.2618, 0.25, 0.3758], ["O", "4c", 0.2811, 0.25, 0.7298], ["O", "4c", 0.4915, 0.25, 0.102]], "relaxed_in": "r²SCAN", "starting_structure": "a measured one from the Crystallography Open Database"}, "ground_state": {"method": "r²SCAN", "program": "our DFT code", "energy_above_hull_meV_per_atom": 0, "magnetic_order": "none"}, "notes_on_the_results": {"notes": ["The study in r²SCAN has these doubts. The closed shell at a charge of +1 came out unstable beside a stable open one, from whose structure it wasn't started. So a lower form or spin of it may have been missed, and its energy and levels aren't settled. A hole traps itself beside it by 0.95 eV, and in the perfect crystal by 0.90 eV, so the defect hardly binds it, and the energy and levels at a charge of 0 aren't counted. The hybrid ran only on its structures, so a level beside a charge of +1 and 0 isn't settled here either.", "As the Fermi level rises through the gap, the defect's charge seems to go from +2 to 0, then −1. (+2/0) isn't settled, and came out 0.73 eV above the valence-band top and 4.39 eV below the conduction-band bottom. It takes more than one electron at once (negative U), and there the charge +1 lies 0.11 eV higher. (0/−1) isn't settled, and came out 0.76 eV above the valence-band top and 4.37 eV below the conduction-band bottom.", "Counting from the valence-band top, the study from r²SCAN's energies, in the same gap, has (+2/0) unsettled at 0.56 eV; (0/−1) at 0.95 eV. That study's energy at a charge of 0 isn't plain r²SCAN's, whose self-interaction tends to spread a carrier. The trapped hole's energy is taken from its orbital, as calculated in the same structure without that carrier. Not all of that study's levels are settled.", "At a charge of −1, it has 5 O at 2.23 to 2.34 Å, where Ti had 5 O at 1.78 to 2.03 Å, and lies 0.3 Å off the site, and one O atom has moved 0.8 Å away from the defect's site. At a charge of 0, with one unpaired electron and 88% of the atoms' spin on two O, it has 5 O at 2.22 to 2.40 Å, where Ti had 5 O at 1.78 to 2.03 Å, and lies 0.4 Å off the site, and one O atom has moved 0.8 Å away from the defect's site. At a charge of +2, with one unpaired electron and 90% of the atoms' spin on two O, it has 5 O at 2.16 to 2.55 Å, where Ti had 5 O at 1.78 to 2.03 Å, and lies 0.3 Å off the site, and one O atom has moved 2.5 Å off its site, and two O have formed a bond of 1.34 Å.", "At a charge of +2, HSE06 leaves a force of 1.1 eV/Å, net of any in the perfect cell, on an atom, so that state might gain up to some tenths of an eV by relaxing. With self-interaction taken out, the study in r²SCAN traps a hole 0.95 eV from the valence-band top, at a charge of 0. Methods can differ by half an eV or more on such a carrier, even on one structure."]}, "run_times": {"this_property": ["Our DFT code, r²SCAN single point (32 atoms, 20 k-points): 21 s on 4 vCPUs (AMD EPYC).", "Our DFT code, HSE06 single point with band energies (32 atoms, 12 k-points, bands at 2 k-points): 4.9 min on 16 vCPUs (AMD EPYC).", "Our DFT code, r²SCAN single point with band energies (32 atoms, 48 k-points, bands at 4 k-points): 12 s on 16 vCPUs (AMD EPYC).", "Our DFT code, r²SCAN DFPT Γ-point phonons, permittivity and Born charges with their ground state (32 atoms, 20 k-points, further k-points of its own for the field's response): 1.9 min on 16 vCPUs (AMD EPYC).", "pydefect, finite-size charge corrections, 27 runs: 3 to 9 s each on 4 vCPUs, summing to 1.9 min.", "Its runs, timed or not, include those on the perfect crystal, and the semilocal search for the defect's structures."]}}